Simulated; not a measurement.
{"formula": "ScRu6As4", "space_group": "P-6m2", "property": "Mössbauer parameters", "of": {"nucleus": "99Ru"}, "method": {"name": "r²SCAN", "program": "dft", "known_error": "In our tests its isomer shifts missed 11 measured ones by 0.06 mm/s on average, of a range of 1.9."}, "notes": ["The parameters are for atoms at rest. Velocities are for the γ ray of 89.4 keV. The coupling is eQVzz, for the excited level's tabulated quadrupole moment Q of +231 mb (Stone, IAEA, INDC(NDS)-0833, 2021). A site's number counts its element's sites in the structure's order.", "The isomer shift is against Ru metal, from the density at the nucleus by a straight line that is fitted to the measured shifts of 11 sites. Four of those are complex ions, which we calculated in salts of our own choice. We haven't compared this nucleus's calculated couplings with measured ones."], "structure": {"cell": {"a": 7.126, "c": 3.759}, "sites": [["Sc", "1a", 0, 0, 0], ["Ru", "3j", 0.5365, 0.4635, 0], ["Ru", "3k", 0.1982, 0.8018, 0.5], ["As", "1c", "1/3", "2/3", 0], ["As", "3k", 0.8137, 0.1863, 0.5]], "relaxed_in": "r²SCAN", "starting_structure": "a guess, made by putting other elements into another crystal's structure, and relaxing or resizing it with learned potentials"}, "values": {"sites": {"Ru1": {"isomer_shift_mm_per_s": -0.57, "quadrupole_coupling_mm_per_s": -0.55, "Vzz_1e21_V_per_m2": -7.11, "asymmetry": 0.4, "Vzz_axis": "at right angles to c (towards a neighbouring As)"}, "Ru2": {"isomer_shift_mm_per_s": -0.55, "quadrupole_coupling_mm_per_s": -0.33, "Vzz_1e21_V_per_m2": -4.3, "asymmetry": 0.02, "Vzz_axis": "at right angles to c"}}, "mean_isomer_shift_mm_per_s": -0.56}, "ground_state": {"method": "r²SCAN", "program": "dft", "energy_above_hull_meV_per_atom": 49, "magnetic_order": "none"}, "notes_on_the_results": {"notes": ["By Löwdin's projections, Ru1's d orbitals hold 7.42 electrons, and dxy + dx²−y² − (dxz + dyz)/2 − dz² is −0.03, with z along the axis of Vzz; Ru2's d orbitals hold 7.52 electrons, and dxy + dx²−y² − (dxz + dyz)/2 − dz² is +0.04, with z along the axis of Vzz. These counts move charge from anions to cations, so they compare only between sites with like neighbours, and to about 0.03 electron. A positive imbalance makes Vzz more positive, but uneven p orbitals, which aren't counted, often outweigh it."]}, "run_times": {"this_property": ["r²SCAN single point with electric field gradients, 2 runs (11 atoms): 23 s (637 k-points) and 47 s (1,377 k-points) on 4 vCPUs (AMD EPYC).", "r²SCAN single point (11 atoms, 637 k-points): 39 s on 4 vCPUs (AMD EPYC).", "Together these used 7.3 vCPU-minutes."]}}